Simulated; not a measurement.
{"formula": "La3LuSe6", "space_group": "Pnnm", "property": "relaxed structure and ground state", "method": {"name": "rev-vdW-DF2", "program": "VASP 6.6.1", "in_general": "The crystal is relaxed with density functional theory in VASP, a plane-wave PAW code, using rev-vdW-DF2, a nonlocal van der Waals functional, with spin. DFT starts from a learned potential's guess (PET-MAD or PET-OMat) where that lies near the starting structure, and from the starting structure too where the guess goes far. A few collinear magnetic orders are tried wherever a moment survives, and the relaxation keeps the starting symmetry unless such an order lowers it. All this is at 0 K, for perfectly ordered crystals, without zero-point energy, spin–orbit coupling or a Hubbard U. VASP gives the energies, forces and stresses, and our own optimiser moves the atoms and the cell, with the stress corrected for the finite cutoff."}, "values": {"volume_Å3_per_atom": 26.91, "density_g_per_cm3": 6.58, "formation_energy_eV_per_atom": -2.038, "band_gap_eV": 0.36, "least_direct_gap_eV": 0.36, "magnetic_order": "none"}, "structure": {"cell": {"a": 14.66, "b": 17.637, "c": 4.163}, "sites": [["La", "4g", 0.2484, 0.0999, 0], ["La", "4g", 0.3203, 0.8488, 0], ["La", "4g", 0.4502, 0.2821, 0], ["Lu", "2a", 0, 0, 0], ["Lu", "2c", 0, 0.5, 0], ["Se", "4g", 0.1033, 0.2449, 0], ["Se", "4g", 0.1263, 0.8905, 0], ["Se", "4g", 0.1864, 0.71, 0], ["Se", "4g", 0.1878, 0.4768, 0], ["Se", "4g", 0.4089, 0.5781, 0], ["Se", "4g", 0.4757, 0.1053, 0]], "relaxed_in": "rev-vdW-DF2", "starting_structure": "a measured one from the Crystallography Open Database", "before_relaxation": {"space_group": "Pnnm", "cell": {"a": 14.62, "b": 17.574, "c": 4.154}, "sites": [["La", "4g", 0.2483, 0.0998, 0], ["La", "4g", 0.3191, 0.8488, 0], ["La", "4g", 0.4509, 0.2814, 0], ["Lu", "2a", 0, 0, 0], ["Lu", "2c", 0, 0.5, 0], ["Se", "4g", 0.105, 0.2457, 0], ["Se", "4g", 0.1255, 0.8902, 0], ["Se", "4g", 0.1866, 0.7102, 0], ["Se", "4g", 0.1875, 0.4764, 0], ["Se", "4g", 0.4091, 0.5785, 0], ["Se", "4g", 0.4767, 0.1051, 0]]}}, "measured": ["Measured at 193 K: a = 14.620 Å, b = 17.574 Å and c = 4.154 Å (Jin et al., Inorganic Chemistry, 2007; COD 4338937). The relaxed volume is 0.8% larger. In the measured cell, the relaxed fractional coordinates put every atom within 0.03 Å of its measured place."], "notes_on_the_results": {"notes": ["Relaxed La₃LuSe₆: space group Pnnm, 40 atoms in the primitive cell, 26.91 Å³ per atom, 6.58 g/cm³", "Neighbours: La1 has 8 Se at 3.00 to 3.33 Å [1 more Se at 4.10 Å]. La2 has 7 Se at 2.94 to 3.14 Å. La3 has 8 Se at 3.04 to 3.22 Å. Lu1 and Lu2 have 6 Se at 2.68 to 2.83 Å [LuSe₆ octahedron, angles 84 to 96°]. Se1 and Se3 have 5 La at 2.99 to 3.33 Å. Se2 has 1 Lu at 2.68 Å and 3 La (1 at 2.94 and 2 at 3.04 Å). Se4 has 1 Lu at 2.78 Å and 4 La (2 at 3.07 and 2 at 3.15 Å). Se5 and Se6 have 2 Lu at 2.81 to 2.83 Å and 3 La at 3.10 to 3.33 Å.", "Formation energy: −2.038 eV per atom, from double hcp La (space group P6_3/mmc), hcp Lu (space group P6_3/mmc) and trigonal Se (space group P3_121).", "Magnetism: no moments survive from a start with parallel spins.", "Band gap (rev-vdW-DF2): 0.36 eV, direct, at Γ."]}, "run_times": {"this_calculation": ["The learned potential PET-MAD, first guess at the structure, which DFT may not use (40 atoms): 10 s on 4 vCPUs (AMD EPYC).", "VASP, rev-vdW-DF2 single point, 3 runs (40 atoms): from 8.7 min (6 k-points, spin-polarised, light settings) to 20 min (32 k-points) on 32 vCPUs (Intel Xeon), summing to 45 min.", "The learned potential PET-OMat, finite-difference Hessian to precondition DFT's relaxation (40 atoms): 11 s on 4 vCPUs (AMD EPYC).", "VASP, rev-vdW-DF2 relaxation (40 atoms, 8 k-points, 4 steps): 31 min on 32 vCPUs (Intel Xeon).", "VASP, rev-vdW-DF2 single point with band energies (40 atoms, 24 k-points, bands at 73 k-points): 2.2 h on 32 vCPUs (Intel Xeon).", "Together these used 111 vCPU-hours."]}}